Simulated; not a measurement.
{"formula": "Hf3Ge2", "space_group": "P4/mbm", "property": "lattice thermal conductivity", "of": {"temperature_K": 600}, "method": {"name": "the phonons' Boltzmann equation with three-phonon, four-phonon and isotope scattering but none by electrons, and wave-like tunnelling between branches, on forces from r²SCAN", "program": "The DFT code, phono3py 4.13 and FourPhonon 1.3, with our own scripts for the force constants", "known_error": "In our test on six metals, against the lattice's part in published calculations that have the electrons' scattering, three came within 15% and three were about 2 to 4 times too high, and four carbides and nitrides that we checked for their high values were 4 to 9 times too high."}, "notes": ["The conductivity is a mean over directions, for the perfect lattice as it is at 0 K, whether or not that survives to this temperature.", "The force constants were fitted to the forces in 82 randomly displaced supercells, without the long-range forces of Born charges, which need a gap.", "In r²SCAN the crystal has no gap, or one of under 0.1 eV. Heat that electrons carry, which is most of a good metal's, is left out, and so is their scattering of phonons. In our test, InAs, InSb and black phosphorus, whose calculated gaps are under 0.1 eV, came within 13% of their measured conductivities. Cu, TiC and θ-TaN came within 15% of the lattice's part in published calculations that have that scattering, but W was 4 times as high. Al was about 2 to 3.5 times as high as published even without it. TiN, HfN, TaC and NbC, which were checked for their high values, were 4 to 9 times as high as published lattice parts.", "The strongest bonds set the cubic forces' share, which says little of a loosely held atom.", "The carriers' medians are weighted by the heat that each mode carries, and that of the free path needn't be the product of the other two. These medians follow whichever modes still carry the heat, so more scattering can raise them.", "Branches are counted from the lowest at each wavevector.", "The phonons' mesh has 1,215 wavevectors, and a listed mode's share of the heat is that of all its equivalent wavevectors together. The modes nearest Γ also stand for the longer waves that the mesh misses, so their shares, and those of the lowest frequencies, depend on the mesh.", "Tunnelling between branches is in the conductivity, and is left out of the shares of the heat and of the medians. Tunnelling isn't calculated again for any figure in grains, with one isotope or without four-phonon scattering.", "The grains' walls are taken to scatter every phonon.", "The heat capacity and the diffusivity too are the vibrations' alone.", "The supercells' electrons are smeared by 0.2 eV, which weakens any anomaly that comes from the Fermi surface.", "Wavevectors q are in the reciprocal axes of the conventional cell.", "The values leave out spin–orbit coupling."], "caution": "Some of these results are doubtful; see the notes after them.", "values": {"conductivity_W_per_m_K": 5.8, "conductivity_by_axis_W_per_m_K": {"a": 5.6, "b": 5.6, "c": 6.1}, "isotopically_pure_conductivity_W_per_m_K": 5.8, "conductivity_in_100_nm_grains_W_per_m_K": 3.9, "lattice_thermal_diffusivity_mm2_per_s": 2.6, "isochoric_heat_capacity_MJ_per_m3_K": 2.18, "heat_carriers": {"median_free_path_nm": 37, "median_speed_km_per_s": 2.5, "median_lifetime_ps": 15, "percent_of_heat_capacity_that_carries_half_the_heat": 1.7}, "frequency_below_which_heat_is_carried_cm-1": {"50%": 60, "90%": 108}, "percent_of_heat_by_frequency_cm-1": {"0 to 40": 26, "40 to 60": 23, "60 to 80": 24, "80 to 100": 13, "100 to 120": 7, "120 to 140": 4, "over 140": 2}, "percent_of_heat_by_branch": {"1": 26, "2": 19, "3": 29, "4": 5, "5": 4, "6": 2, "7 to 30": 14}, "modes_that_carry_the_most_heat": [{"branch": 3, "at": "q = (1/9, 0, 0)", "equivalent_wavevectors": 4, "frequency_cm-1": 25, "speed_km_per_s": 4.7, "lifetime_ps": 64, "percent_of_heat": 3.1}, {"branch": 3, "at": "q = (0, 0, 1/15)", "equivalent_wavevectors": 2, "frequency_cm-1": 26, "speed_km_per_s": 4.2, "lifetime_ps": 130, "percent_of_heat": 3.0}, {"branch": 1, "at": "q = (1/9, 0, 1/15)", "equivalent_wavevectors": 8, "frequency_cm-1": 20, "speed_km_per_s": 2.5, "lifetime_ps": 88, "percent_of_heat": 2.3}, {"branch": 3, "at": "q = (2/9, 1/9, 1/15)", "equivalent_wavevectors": 16, "frequency_cm-1": 61, "speed_km_per_s": 4.3, "lifetime_ps": 18, "percent_of_heat": 2.1}, {"branch": 3, "at": "q = (1/9, 1/9, 0)", "equivalent_wavevectors": 4, "frequency_cm-1": 33, "speed_km_per_s": 4.4, "lifetime_ps": 54, "percent_of_heat": 2.1}, {"branch": 3, "at": "q = (1/9, 0, 1/15)", "equivalent_wavevectors": 8, "frequency_cm-1": 38, "speed_km_per_s": 4.6, "lifetime_ps": 22, "percent_of_heat": 2.0}, {"branch": 3, "at": "q = (1/9, 1/9, 1/15)", "equivalent_wavevectors": 8, "frequency_cm-1": 45, "speed_km_per_s": 4.5, "lifetime_ps": 20, "percent_of_heat": 1.5}, {"branch": 3, "at": "q = (2/9, 1/9, 0)", "equivalent_wavevectors": 8, "frequency_cm-1": 53, "speed_km_per_s": 4.3, "lifetime_ps": 24, "percent_of_heat": 1.4}], "heat_capacity_weighted_anharmonic_linewidth_percent_of_frequency": 0.98, "cubic_forces_at_classical_thermal_displacements_percent_of_harmonic": 18, "four_phonon_percent_of_heat_carrying_phonons_scattering": 6, "tunnelling_percent_of_conductivity": 3}, "structure": {"cell": {"a": 7.115, "c": 3.703}, "sites": [["Hf", "2a", 0, 0, 0], ["Hf", "4h", 0.1698, 0.6698, 0.5], ["Ge", "4g", 0.3692, 0.8692, 0]], "relaxed_in": "r²SCAN", "starting_structure": "a calculated one from the Materials Project"}, "ground_state": {"method": "r²SCAN", "program": "dft", "energy_above_hull_meV_per_atom": 0, "magnetic_order": "none"}, "notes_on_the_results": {"notes": ["Its phonons live so long that scattering by electrons, which is left out, may well dominate. So the conductivity may be several times too high, and fall too fast with temperature.", "The conductivity would be 7% higher without four-phonon scattering, and 1% higher in the relaxation-time approximation.", "Our own correction for the longest sound waves, which phono3py's mesh samples poorly, gives 8% of the conductivity.", "A separate calculation of its harmonic spectrum, by frozen waves, found no imaginary mode at its own wavevectors."]}, "run_times": {"this_property": ["Drawing of randomly displaced supercells: 1 s on 4 vCPUs (AMD EPYC).", "r²SCAN single point, 86 runs: from 23 s (30 atoms, 3×3×3 k-mesh) to 2.7 min (50 atoms, 4×4×4 k-mesh) on 16 vCPUs, summing to 81 min.", "phono3py and FourPhonon, phonon Boltzmann transport with three-phonon scattering and randomly sampled four-phonon processes, after a fit of force constants to given forces (10 atoms, 1,215 three-phonon q-points): 5.2 min on 16 vCPUs (AMD EPYC).", "Together these used 23 vCPU-hours."]}}